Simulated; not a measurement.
{"formula": "CsRbSiTe3", "space_group": "C2/m", "property": "band gap under pressure", "method": {"name": "r²SCAN+rVV10, from cells of slightly less and more volume with the shape and atoms relaxed, at 0 K", "program": "dft", "known_error": "In our tests of r²SCAN on nine mostly stiff crystals without moments, the gap's dE/d ln V was on average 1.0 eV from the measured one and its dE/dP 7 meV per GPa, though a soft crystal's error per GPa can be many times that."}, "notes": ["The slopes leave out spin–orbit coupling, which can change them.", "The remaining notes are on the crystal's structure and ground state.", "Without spin–orbit coupling, a narrow gap in r²SCAN+rVV10 of a compound of Sb, Te, Hg or Tl can be too wide as well as too narrow."], "caution": "Some of these results are doubtful; see the notes after them.", "structure": {"cell": {"a": 14.75, "b": 7.671, "c": 10.776, "beta": 124.48}, "sites": [["Cs", "4i", 0.2, 0, 0.8264], ["Rb", "4i", 0.4115, 0, 0.6329], ["Si", "4i", 0.1196, 0, 0.187], ["Te", "4g", 0, 0.2462, 0], ["Te", "4i", 0.1112, 0, 0.4082], ["Te", "4i", 0.305, 0, 0.2392]], "relaxed_in": "r²SCAN+rVV10", "starting_structure": "a calculated one from the Open Quantum Materials Database"}, "values": {"gap_slope_with_pressure_meV_per_GPa": -40.1, "gap_slope_with_log_volume_eV": 0.49, "least_direct_gap_slope_with_log_volume_eV": 0.23, "hydrostatic_bulk_modulus_GPa": 12.3}, "ground_state": {"method": "r²SCAN+rVV10", "program": "dft", "energy_above_hull_meV_per_atom": 6, "band_gap_eV": 1.18, "band_gap_with_spin_orbit_eV": 1.17, "magnetic_order": "none"}, "notes_on_the_results": {"notes": ["With 2% less and more volume (steps of 0.02 in ln V), and the shape and atoms relaxed, the pressure changes by +0.26 and −0.24 GPa, which is a bulk modulus of 12.3 GPa. Each 1% of volume changes a by 0.53%, b by 0.31% and c by 0.43%, and the angles too.", "The r²SCAN+rVV10 gap changes by −9 meV when squeezed and by +11 meV when stretched, so dE/d ln V is 0.49 eV and dE/dP is −40.1 meV per GPa.", "The least direct gap changes by −4 meV when squeezed and by +5 meV when stretched, so its dE/d ln V is 0.23 eV and its dE/dP is −18.5 meV per GPa.", "A slope of under 1 eV in the volume is within the method's error, so even its sign is unsure."]}, "run_times": {"this_property": ["r²SCAN+rVV10 relaxation in a fixed cell, 9 runs (12 atoms, 96 k-points): from 18 s (3 steps) to 90 s (4 steps) on 16 vCPUs (Intel Xeon), summing to 5.2 min.", "r²SCAN+rVV10 single point with band energies, 3 runs (12 atoms, 24 k-points, bands at 49 k-points): 9 to 12 s each on 16 vCPUs (Intel Xeon), summing to 32 s.", "Together these used 92 vCPU-minutes."]}}